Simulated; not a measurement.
{"formula": "Y6PtS5", "space_group": "C2/m", "property": "optical response and colour of a metal", "method": {"name": "r²SCAN", "program": "dft", "known_error": "In our tests on 21 metals, its reflectance near 633 nm missed the measured one by 4 percentage points in the median, but by 19 to 28 in copper, TiN and AuAl₂, and in an earlier test by 38 in VN."}, "notes": ["The spectrum is that of independent particles, without local fields or spin–orbit coupling. The free electrons' damping isn't calculated, but taken as 0.1 eV. The transitions between bands are smeared by 0.1 eV, and their lifetimes, which would smooth peaks and dips, are left out.", "A reflectance is a flat surface's at normal incidence, and the colour is that of its mirror reflection in daylight. They and ε are means over polarisations. The film is free-standing and has that mean ε, and the sunlight is AM1.5G. The sphere is far smaller than the wavelength, and a value for a range is a mean over photon energy.", "The lowest plasmon is taken as the first energy at which ε₁ rises through zero with an ε₂ under 2, or under 5 if that zero is sharp. The strongest peak of energy loss can lie far higher. Over 8 eV ε₁ often grazes zero, so the plasmon can be many eV wide, and another zero could have counted. Its energy hasn't been tested against measurement."], "values": {"unscreened_plasma_energy_of_free_electrons_eV": 1.97, "least_unscreened_plasma_energy_over_polarisations_eV": 1.81, "polarisation_of_plasmon_and_onset": "in the direction in which the crystal conducts best", "lowest_plasmon_eV": 12.75, "interband_onset_eV": null, "reflectance_percent": {"450 nm": 26, "550 nm": 51, "633 nm": 58, "650 nm": 57}, "permittivity_at_633_nm": {"ε1": -5.9, "ε2": 11}, "interband_ε2": {"0.5 eV": 47, "0.75 eV": 38, "1 eV": 30, "1.25 eV": 24, "1.5 eV": 19, "2 eV": 10, "3 eV": 3.0, "5 eV": 4.6}, "plasmonic_quality_−ε1/ε2_at_633_nm": 0.53, "colour_CIELAB": {"L*": 77, "a*": -1, "b*": 28, "C*": 28}, "sunlight_absorbed_by_an_opaque_piece_percent": 48, "daylight_through_a_10_nm_film_percent": 51, "width_of_hyperbolic_range_eV": 0.0, "absorption_of_a_small_sphere_in_water_um2_per_um3": {"400 to 700 nm": 35, "700 to 1350 nm": 7.1}, "mean_interband_ε2_from_800_to_2500_nm": 31}, "structure": {"cell": {"a": 6.864, "b": 11.88, "c": 6.836, "beta": 109.67}, "sites": [["Y", "4i", 0.2482, 0, 0.7504], ["Y", "8j", 0.2469, 0.1659, 0.2463], ["Pt", "2a", 0, 0, 0], ["S", "2d", 0, 0.5, 0.5], ["S", "4g", 0, 0.3342, 0], ["S", "4h", 0, 0.1712, 0.5]], "relaxed_in": "r²SCAN", "starting_structure": "a calculated one from the Alexandria database"}, "ground_state": {"method": "r²SCAN", "program": "dft", "energy_above_hull_meV_per_atom": 0, "magnetic_order": "none"}, "notes_on_the_results": {"notes": ["The DFT code found the electrons' ground state again for the spectrum, with its own PAW datasets, at the structure that an earlier build had relaxed. The spectrum's ε₁ includes, at each photon energy, the part from the empty bands above those that are summed, and from the atoms' cores where their datasets allow that.", "The free electrons' plasma energy is 1.97 eV (2.1 at 52° from a, 2.0 at 32° from c and 1.8 along b). The plasmon is given for light polarised in the direction in which the crystal conducts best. That polarisation's ε₁ first rises through zero at 0.50 eV, but with an ε₂ of 46 that is too damped to count as a plasmon. The lowest zero that is sharp, or has little loss, is the plasmon at 12.75 eV.", "Up to 8 eV, the mean ε₂ of the transitions between bands has a local peak of 7.9 at 6.9 eV. For light polarised in the direction in which the crystal conducts best, the ε₂ of the transitions between bands is already over 1 at 0.3 eV, the lowest energy that is looked at, so no onset is given. A clear window, in which it stays under 1 just above the plasmon, is looked for only where the plasmon lies under 5 eV.", "At 633 nm, by axis, ε is −8.3 + 12i at 21° from a, −6.2 + 9.6i along b and −3.3 + 12i at 40° from c. Depending on the polarisation, the reflectance runs from 52 to 63%, a contrast of 11 points.", "Between 0.5 and 5 eV, a small sphere of it in water absorbs with its most prominent peak at 2.55 eV, where its cross-section for each volume is 50 μm² per μm³ and ε is −2.0 + 4.2i for the polarisation that absorbs most. The sphere's plasmon needs ε₁ near −3.5 and a small ε₂.", "From 7.16 eV to 7.79 eV, ε₁ is negative for one polarisation and positive for another, and that is the widest of several such stretches. But to count as hyperbolic it has to be larger in size than ε₂ in both, and no such range is 0.05 eV wide. Within that stretch it comes nearest at 7.44 eV, where ε is −0.33 + 6.6i at 38° from c and 0.36 + 6.5i at 18° from a.", "ε₁ only grazes zero at the plasmon of 12.75 eV, so a small change in ε₁ would remove that crossing. At energies just above the plasmon it stays under 0.02, and it turns negative again at 12.92 eV. Its widest positive stretch after that is from 16.98 eV to the spectrum's end, at 22.65 eV."]}, "run_times": {"this_property": ["r²SCAN single point with independent-particle optics (12 atoms, 294 k-points, 111 empty bands, k·p interpolation between the k-points): 36 s on 16 vCPUs (Intel Xeon)."]}}